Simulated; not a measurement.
{"formula": "C4H9CaCl2N3O11", "space_group": "P-1", "property": "spin–orbit splittings at the band edges", "method": {"name": "r²SCAN with spin–orbit coupling", "program": "dft", "known_error": "In our tests on 11 semiconductors with no atom heavier than tellurium, r²SCAN's split-off energies were typically 5% under the measured ones (in Carrier and Wei, arXiv:cond-mat/0403409), while its gaps are usually too narrow, and its spin splittings have had only one test against measurement (Sakano et al., arXiv:1205.3005)."}, "notes": ["The bands, and so the gap, were made self-consistent with spin–orbit coupling, with no atom moved.", "The crystal has an inversion, which with time reversal keeps every level twofold, so no band's spins are split.", "Coordinates of k are in the reciprocal axes of the conventional cell.", "The remaining notes are on the crystal's structure and ground state.", "In a crystal of molecules, the gap in r²SCAN+rVV10 was typically 35 to 45% narrower than by G₀W₀ in our tests."], "structure": {"cell": {"a": 6.835, "b": 9.754, "c": 10.332, "alpha": 62.86, "beta": 85.05, "gamma": 85.91}, "sites": [["Ca", "2i", 0.0197, 0.1162, 0.1112], ["C", "2i", 0.118, 0.2568, 0.7976], ["C", "2i", 0.2336, 0.4704, 0.8062], ["C", "2i", 0.2234, 0.4693, 0.5777], ["C", "2i", 0.2702, 0.5448, 0.6521], ["O", "2i", 0.0551, 0.1217, 0.8641], ["O", "2i", 0.1167, 0.2111, 0.4327], ["O", "2i", 0.1733, 0.891, 0.6837], ["O", "2i", 0.1585, 0.2931, 0.1783], ["O", "2i", 0.1953, 0.9157, 0.3487], ["O", "2i", 0.2572, 0.4515, 0.2754], ["O", "2i", 0.2967, 0.7854, 0.9819], ["O", "2i", 0.3715, 0.0191, 0.1216], ["O", "2i", 0.3729, 0.7474, 0.2681], ["O", "2i", 0.4352, 0.2178, 0.3207], ["O", "2i", 0.4553, 0.0994, 0.6613], ["N", "2i", 0.1572, 0.3294, 0.8749], ["N", "2i", 0.1441, 0.328, 0.6493], ["N", "2i", 0.2749, 0.5374, 0.8865], ["H", "2i", 0.1173, 0.2689, 0.5934], ["H", "2i", 0.1077, 0.8823, 0.6085], ["H", "2i", 0.2451, 0.4829, 0.9954], ["H", "2i", 0.2465, 0.5145, 0.4608], ["H", "2i", 0.3248, 0.6454, 0.839], ["H", "2i", 0.2855, 0.9542, 0.6367], ["H", "2i", 0.3091, 0.7477, 0.0856], ["H", "2i", 0.3343, 0.6567, 0.5977], ["H", "2i", 0.4075, 0.8521, 0.9373], ["Cl", "2i", 0.2444, 0.2937, 0.3033], ["Cl", "2i", 0.3732, 0.8936, 0.2716]], "relaxed_in": "r²SCAN+rVV10", "starting_structure": "a measured one from the Crystallography Open Database"}, "values": {"r²SCAN_gap_without_the_coupling_eV": 4.05, "r²SCAN_gap_with_the_coupling_eV": 4.05, "valence_top_at": "zone-boundary point k = (0.5, 0, 0)", "conduction_bottom_at": "near k = (0.21, 0.25, 0.13)", "valence_spin_splitting_meV": 0, "valence_spin_splitting_coefficient_α_eV_Å": 0, "conduction_spin_splitting_meV": 0, "conduction_spin_splitting_coefficient_α_eV_Å": 0}, "ground_state": {"method": "r²SCAN+rVV10", "program": "dft", "energy_above_hull_meV_per_atom": 613, "magnetic_order": "none"}, "notes_on_the_results": {"notes": ["Without the coupling, neither edge is a threefold level that lies clear of the other bands, so no split-off energy is given.", "The remaining notes are on the crystal's structure and ground state.", "Its volume ends 7% smaller than in the measured structure from which it began. The calculation leaves out thermal and zero-point expansion."]}, "run_times": {"this_property": ["r²SCAN single point, 2 runs (60 atoms): 17 s (24 k-points) and 27 s (72 k-points) on 16 vCPUs.", "r²SCAN single point with band energies, 3 runs (60 atoms, 24 k-points): from 12 s (bands at 15 k-points) to 29 s (bands at 77 k-points) on 16 vCPUs (AMD EPYC), summing to 62 s.", "r²SCAN+SOC single point with band energies (60 atoms, 24 k-points, with a search for the band edges over many further k-points): 46 s on 16 vCPUs (AMD EPYC).", "Together these used 41 vCPU-minutes."]}}